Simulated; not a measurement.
{"formula": "Cu3VO4", "space_group": "I-42m", "property": "surface energy and band edges", "of": {"face": "(1 0 2)", "termination": "O, with Cu3VO2 at 0.16 Å beneath it as cut"}, "method": {"name": "r²SCAN on a slab", "program": "dft"}, "notes": ["The cut breaks 10.4 Cu–O (2.02 to 2.04 Å) and 3.5 V–O (1.76 Å) bonds per nm², for the two new faces together.", "The slab is bare and stoichiometric. A learned potential (PET-OMat) chose its cut and starting positions, from which r²SCAN relaxed it, with its middle held.", "The remaining notes are on the crystal's structure and ground state.", "A real form can lie above another if it is made at high pressure or temperature. DFT can also misrank two forms, as r²SCAN puts rutile above anatase, and hcp Co above bcc.", "r²SCAN binds monovalent Cu in oxides too weakly against divalent Cu and the metal, by about 0.1 eV for each Cu atom in our test against measurement. So it makes Cu₂O unstable against CuO and Cu, though the real one is stable.", "r²SCAN puts Cu's and Ag's filled d levels too high, so such a compound's gap is typically 0.8 to 1.5 eV too narrow, and can close."], "caution": "Some of these results are doubtful; see the notes after them.", "structure": {"cell": {"a": 4.534, "c": 8.929}, "sites": [["Cu", "2a", 0, 0, 0], ["Cu", "4d", 0, 0.5, 0.25], ["V", "2b", 0, 0, 0.5], ["O", "8i", 0.2242, 0.2242, 0.3866]], "relaxed_in": "r²SCAN", "starting_structure": "a calculated one from the Materials Project", "slab": {"atoms": 88, "thickness_A": 17.5, "surface_cell": {"a": 4.53, "b": 12.73, "gamma": 90.0}}}, "values": {"surface_energy_J_per_m2": null, "ionisation_energy_eV": null, "electron_affinity_eV": null}, "ground_state": {"method": "r²SCAN", "program": "dft", "energy_above_hull_meV_per_atom": 53, "magnetic_order": "none"}, "notes_on_the_results": {"notes": ["More than 3.5 Å below the face, neighbouring atoms move 0.6 Å against each other as the slab relaxes, so it may no longer be a piece of this crystal. So its figures are unreliable, and none is given as a value.", "The remaining notes are on the crystal's structure and ground state.", "Another structure of this formula, one built by analogy with a form of Ag₃VO₄, in space group C2/c, lies 24 meV per atom below the crystal."], "on_the_method": {"known_error": "None applies, since it gives no value."}}, "run_times": {"this_property": ["The learned potential PET-OMat, first guess at the structure, which DFT may not use (8 atoms): 7 s on 4 vCPUs (AMD EPYC).", "The learned potential PET-OMat, screening and relaxations of candidate slabs, 3 runs (at most 128 atoms): from 2.8 min (1 face) to 12 min (13 faces) on 16 vCPUs, summing to 18 min.", "r²SCAN relaxation in a fixed cell, 8 runs (cell with vacuum): from 71 s (40 atoms, 25 k-points, 4 steps) to 79 min (88 atoms, 24 k-points, 11 steps) on 16 vCPUs, summing to 3.6 h.", "r²SCAN single point, 4 runs: from 14 s (8 atoms, 392 k-points) to 72 s (24 atoms, 49 k-points, cell with vacuum) on 4 vCPUs (AMD EPYC), summing to 2.5 min.", "r²SCAN single point, 6 runs: from 52 s (8 atoms, 2,460 k-points) to 20 min (88 atoms, 60 k-points, cell with vacuum) on 16 vCPUs (AMD EPYC), summing to 48 min.", "r²SCAN single point with band energies, 2 runs (cell with vacuum): 1.9 min (40 atoms, 49 k-points, bands at 28 k-points) and 39 min (88 atoms, 60 k-points, bands at 18 k-points) on 16 vCPUs (AMD EPYC).", "r²SCAN single point with band energies, 2 runs (8 atoms, bands at 1 k-point): 11 s (147 k-points) and 13 s (245 k-points) on 4 vCPUs (AMD EPYC).", "HSE06 single point with band energies (8 atoms, 147 k-points, bands at 3 k-points): 62 s on 16 vCPUs (AMD EPYC).", "HSE06 single point (24 atoms, 16 k-points, cell with vacuum): 3.2 min on 16 vCPUs (AMD EPYC).", "Together these used 87 vCPU-hours.", "These runs were for 3 cuts of its faces together."]}}